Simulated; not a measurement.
{"formula": "RbZnMoF6", "space_group": "Imma", "property": "magnetic ordering temperature, exchange couplings and magnons", "method": {"name": "r²SCAN+U (U = 2.7 eV on Mo) fit to collinear orders' energies, with a classical Monte Carlo", "program": "The DFT code and UppASD 6.0.2", "known_error": "On oxides and fluorides with a U it was mostly too low, and came within a quarter of the measured ordering temperature for 7 of 9 in our first test but only 1 of 11 in a second, where it gave 0.1 to 2 times the measured one, and it was far too high for a ferromagnetic iodide."}, "notes": ["These values belong to the calculated collinear order, which may well not be the real one, and another order would have others.", "The couplings are from the energies of collinear orders, with the relaxed crystal held. 14 runs were made, in cells of up to 36 atoms. The k-meshes have 18 to 27 points.", "The Curie–Weiss temperature is much rougher than an ordering temperature, and can have the wrong sign where couplings compete.", "A coupling's neighbours are the number of such pairs that an atom of its first site has, on average.", "With the same couplings, quantum spins S would have mean-field and Curie–Weiss temperatures (S + 1)/S times as large as these classical ones.", "With a U the couplings and magnons may still be too strong. Classical spins order too low, which can hide that in the temperature.", "The remaining notes are on the crystal's structure and ground state.", "The gap in r²SCAN+U may be too narrow, but a U on Mo or W can also open a gap in a crystal that is really a metal.", "r²SCAN+U can choose the wrong magnetic order, or give one to a crystal that really has none."], "caution": "The crystal's structure or ground state is in some doubt; see the notes after the results.", "structure": {"cell": {"a": 7.384, "b": 7.574, "c": 10.726}, "sites": [["Rb", "4e", 0, 0.25, 0.573], ["Zn", "4c", 0.25, 0.25, 0.25], ["Mo", "4a", 0, 0, 0], ["F", "4e", 0, 0.25, 0.3054], ["F", "4e", 0, 0.25, 0.9193], ["F", "16j", 0.2113, 0.0577, 0.1176]], "relaxed_in": "r²SCAN+U (U = 2.7 eV on Mo)", "starting_structure": "a calculated one from the Alexandria database"}, "values": {"curie_temperature_K": 0.22, "mean_field_temperature_K": 0.29, "curie_weiss_temperature_K": 0.29, "model_keeps_the_order": true, "magnon_bandwidth_meV": 0.096, "spin_wave_stiffness_meV_Å2": 0.36, "exchange_stiffness_pJ_per_m": 0.0, "mean_spins_with_what_they_induce_μB": {"Mo": 3.0}, "chief_couplings": [{"pair": "Mo–Mo", "distance_Å": 3.79, "neighbours": 2, "J_meV": 0.0}, {"pair": "Mo–Mo", "distance_Å": 6.51, "neighbours": 4, "J_meV": 0.01}, {"pair": "Mo–Mo", "distance_Å": 7.53, "neighbours": 8, "J_meV": 0.0}, {"pair": "Mo–Mo", "distance_Å": 7.57, "neighbours": 2, "J_meV": 0.01}]}, "ground_state": {"method": "r²SCAN+U", "program": "dft", "energy_above_hull_meV_per_atom": 5, "magnetic_order": "ferromagnetic", "kind_of_order_is_decided_in_this_method": false}, "notes_on_the_results": {"notes": ["They are fitted to E = −Σ J e·e over pairs of unit vectors, so a positive J favours parallel spins. There are 6 couplings, out to 7.6 Å, which take in those of longer bonds. Of the couplings, 1 is too small to tell from none, and taken as none. The fit misses the energies by 0.00 meV per spin, where those energies span 0.05 meV per spin.", "All of one atom's couplings add up to: Mo +0.07 meV.", "In the model this order is stable against every small turn, so no spiral, canting or other order lies lower.", "The magnons are from linear spin-wave theory without anisotropy. Their stiffness is the geometric mean of three principal values that run from 0.23 to 0.48 meV Å².", "The remaining notes are on the crystal's structure and ground state.", "The magnetic order is undecided, since the lowest states are too close to rank with confidence.", "The gap depends on the order: in r²SCAN+U and on the same k-points, another state, with opposed spins and no net moment, has a gap that is 0.29 eV wider."]}, "run_times": {"this_property": ["r²SCAN+U single point, 2 runs (18 atoms, 3×3×3 k-mesh, spin-polarised): 18 to 20 s each on 4 vCPUs (Intel Xeon).", "r²SCAN+U single point, 12 runs (36 atoms, spin-polarised): from 13 s (18 k-points) to 26 s (3×3×3 k-mesh) on 16 vCPUs, summing to 3.7 min.", "UppASD, classical Heisenberg Monte Carlo temperature scan with the model's ground state and spin waves (2 spins and 16 couplings per cell, supercells of some thousands of spins): 19 s on 16 vCPUs (AMD EPYC).", "Together these used 67 vCPU-minutes."]}}